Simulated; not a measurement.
{"formula": "SnO(SeO3)", "space_group": "Ima2", "property": "effective masses", "method": {"name": "r²SCAN without spin–orbit coupling or phonons, as the bare bands' conductivity masses, averaged over each edge's carriers at 300 K", "program": "The DFT code and BoltzTraP2 26.3.1", "known_error": "In our tests against HSE06 with spin–orbit coupling, r²SCAN's mean masses were 8% off for the electrons of 12 semiconductors and 13% off for the holes of nine, which were mostly too light."}, "notes": ["A carrier's mass is the harmonic mean over directions.", "The distance to the next band is the least at one k-point, among the states within 0.1 eV of the edge.", "Coordinates of k are in the reciprocal axes of the conventional cell.", "The remaining notes are on the crystal's structure and ground state.", "The gap in r²SCAN is typically 20 to 30% too narrow, by our tests."], "structure": {"cell": {"a": 6.572, "b": 13.379, "c": 3.964}, "sites": [["Sn", "4b", 0.25, 0.1523, 0], ["Se", "4b", 0.25, 0.6145, 0.3028], ["O", "4b", 0.25, 0.0117, 0.7838], ["O", "4b", 0.25, 0.1911, 0.5015], ["O", "8c", 0.0583, 0.6394, 0.5833]], "relaxed_in": "r²SCAN", "starting_structure": "a calculated one from the Open Quantum Materials Database"}, "values": {"electron_mass_mₑ": 0.7, "electron_masses_by_direction_mₑ": {"along a": 0.45, "along c": 0.81, "along b": 1.2}, "electron_density_of_states_mass_mₑ": 0.75, "effective_density_of_conduction_states_at_300_K_per_cm3": 1.6e+19, "conduction_bottom_at": "zone-boundary point k = (0, 1, 0)", "distance_to_the_next_conduction_band_eV": 1.59, "hole_mass_mₑ": 2.0, "hole_masses_by_direction_mₑ": {"along c": 0.96, "along a": 2.7, "along b": 17}, "hole_density_of_states_mass_mₑ": 5.9, "effective_density_of_valence_states_at_300_K_per_cm3": 3.6e+20, "valence_top_at": "near k = (0.44, 0.5, 0.5)", "distance_to_the_next_valence_band_eV": 0.0}, "ground_state": {"method": "r²SCAN", "program": "dft", "energy_above_hull_meV_per_atom": 72, "magnetic_order": "none"}, "run_times": {"this_property": ["r²SCAN single point with band energies, 2 runs (12 atoms, 48 k-points): 7 s (bands at 1 k-point) and 20 s (bands at 77 k-points) on 4 vCPUs (AMD EPYC).", "r²SCAN single point with band energies, 4 runs (12 atoms, 48 k-points): from 14 s to 19 s (both of those: bands at 320 k-points) on 16 vCPUs (AMD EPYC), summing to 65 s.", "BoltzTraP2, band interpolation and Boltzmann transport (12 atoms, 3 bands, 513 irreducible k-points): 6 s on 4 vCPUs (AMD EPYC).", "Together these used 20 vCPU-minutes."]}}